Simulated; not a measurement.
{"formula": "Fe5CoGa2", "space_group": "Pbam", "property": "Bader charges", "method": {"name": "r²SCAN, with Bader's analysis of the density", "program": "our DFT code", "known_error": "In our tests on over 100 crystals, our DFT code's and VASP's mean charges of an element differed by 0.01 e in the median, and by about 0.3 e at most, in perchlorates, where our DFT code's match a calculation with all the electrons."}, "notes": ["A Bader charge is not an oxidation state: in a salt it's usually smaller, and in an alloy it also counts how the atoms share the space.", "Our own script averages the atoms' charges, and gives any maximum of the density on a bond between two like atoms of a non-metal or metalloid to those atoms.", "Electrons between the atoms, as in an electride, count as an atom's unless the density has a maximum there.", "The remaining notes are on the crystal's structure and ground state.", "r²SCAN puts the magnetic metals Cr, Fe and Co too low in energy beside many of their compounds, so one that has been made can seem unstable, most of all where that element is among its competing phases.", "r²SCAN can give a metal moments that are too large, or that the real one lacks, and can choose the wrong order."], "structure": {"cell": {"a": 5.16, "b": 10.329, "c": 3.623}, "sites": [["Fe", "2a", 0, 0, 0], ["Fe", "4g", 0.0059, 0.253, 0], ["Fe", "4h", 0.2467, 0.8754, 0.5], ["Co", "2c", 0, 0.5, 0], ["Ga", "4h", 0.2473, 0.625, 0.5]], "relaxed_in": "r²SCAN", "starting_structure": "a calculated one from the Alexandria database"}, "values": {"mean_charges_e": {"Fe": 0.08, "Co": -0.2, "Ga": -0.1}, "mean_basin_volumes_Å3": {"Fe": 11.7, "Co": 12.1, "Ga": 13.0}}, "ground_state": {"method": "r²SCAN", "program": "our DFT code", "energy_above_hull_meV_per_atom": 24, "magnetic_order": "ferromagnetic"}, "run_times": {"this_property": ["Our DFT code, r²SCAN single point with Bader charges (16 atoms, 448 k-points, spin-polarised): 65 s on 16 vCPUs (AMD EPYC)."]}}